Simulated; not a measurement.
{"series": "Si in place of Al at the interfaces of RuAl (CsCl type)", "what_changes": "the other material or the faces that meet", "about": "These values are gathered from the members' own records, and the series may have further members that aren't given here. A pair of members is compared in the methods that have both. The methods disagree on it if two put it in opposite orders, each by more than any stated margin, and it's otherwise too close to tell if one is within that margin. Signs are counted likewise. A percentage is null where the mean size is within the margin. Agreement between methods doesn't show that they're right.", "quantities": [{"quantity": "segregation energy, in eV: the guest's lowest form at the interface less its lowest in the bulk, so negative where it's bound", "methods_and_checks": ["r²SCAN relaxations, from a learned potential's search, with the other methods as single points on those structures, scaled to their own lattices. They're at 0 K, with one guest in a small periodic cell. A guest is kept to its named sort of site, in the bulk too, though it may prefer another. In our tests on 6 cases at interfaces, twice the area moved the lowest segregation energy by 0.04 eV on average (8% of the mean size, and at most 0.11 eV), and the change in the work of separation by 0.07 eV on average (8% of the mean size, and at most 0.18 eV). Harder searches on other potentials found a form over 0.05 eV lower, in the bulk or at the interface, in none of 20 random cases, and on the faces in 4 of 20. None of those tests had a compound wire or SiO2. Too few measurements could be compared to pass or fail our segregation energies at interfaces. Against the only one, a loosely measured enthalpy at Al's interface with Al₂O₃, r²SCAN bound the guest too weakly, by 57% of the measured size."], "members": [{"member": "coincidence interface of RuAl(110) with N-terminated TiN(111)", "r²SCAN": 0.02, "PBEsol": 0.03, "RPBE": 0.02}, {"member": "coincidence interface of RuAl(110) with Si-terminated 3C-SiC(111)", "note": "In r²SCAN, at the interface, the cell without the guest is magnetic, which may be an artefact.", "r²SCAN": -0.19, "PBEsol": -0.17, "RPBE": -0.17}, {"member": "coincidence interface of RuAl(110) with Ti-terminated TiN(111)", "r²SCAN": -0.27, "PBEsol": -0.25, "RPBE": -0.28}, {"member": "coincidence interface of RuAl(110) with Ti(0001)", "note": "Some forms at the interface were set aside, since their host stayed below the clean cell's energy without the guest. So that cell isn't its own lowest form. A form at the interface that relaxed about 0.1 eV lower isn't counted, since in it the host took a lower form of its own, whose gain isn't in that figure.", "r²SCAN": -0.04, "PBEsol": -0.01, "RPBE": -0.04}, {"member": "coincidence interface of RuAl(110) with Ta-terminated WC-type TaN(0001)", "r²SCAN": -0.23, "PBEsol": -0.19, "RPBE": -0.23}, {"member": "metastable form of the coincidence interface of RuAl(110) with O-terminated α-quartz SiO2(0001)", "note": "The clean interface is only metastable. In r²SCAN, at the interface, the final single point has forces of up to 0.33 eV/Å, so the form may lie somewhat lower. In r²SCAN and RPBE, at the interface, the cell without the guest is magnetic, which may be an artefact. The clean interface already has Ru on sites of the crystal's Al (0.5 to 2.6 Å from the plane). Sites here are named by their atoms in the clean cell. So a guest or vacancy in such an atom's place is really on the other sublattice, and its binding includes that antisite's removal, while the other element in its place restores the crystal's order.", "r²SCAN": -0.27, "PBEsol": -0.25, "RPBE": -0.28}, {"member": "coincidence interface of RuAl(110) with O-terminated α-quartz SiO2(0001)", "note": "In r²SCAN, at the interface, the final single point has forces of up to 0.26 eV/Å, so the form may lie somewhat lower. In r²SCAN and RPBE, at the interface, the cell without the guest is magnetic, which may be an artefact. The clean interface already has Ru on sites of the crystal's Al (2.4 to 2.6 Å from the plane). Sites here are named by their atoms in the clean cell. So a guest or vacancy in such an atom's place is really on the other sublattice, and its binding includes that antisite's removal, while the other element in its place restores the crystal's order.", "r²SCAN": 0.0, "PBEsol": 0.0, "RPBE": -0.05}], "agreement": {"margin": 0.05, "all methods": {"on_each_member's_sign": {"agree": 4, "disagree": 0, "too_close_to_tell": 3}, "on_each_pair's_order": {"agree": 14, "disagree": 0, "too_close_to_tell": 7}}, "PBEsol against r²SCAN": {"on_each_member's_sign": {"agree": 4, "disagree": 0, "too_close_to_tell": 3}, "on_each_pair's_order": {"agree": 14, "disagree": 0, "too_close_to_tell": 7}, "mean_difference": 0.02, "mean_absolute_difference_as_percent_of_the_mean_size": 13.7, "mean_absolute_difference_in_changes_between_members_as_percent_of_their_mean_size": 10.0}, "RPBE against r²SCAN": {"on_each_member's_sign": {"agree": 4, "disagree": 0, "too_close_to_tell": 3}, "on_each_pair's_order": {"agree": 15, "disagree": 0, "too_close_to_tell": 6}, "mean_difference": -0.00714, "mean_absolute_difference_as_percent_of_the_mean_size": 8.8, "mean_absolute_difference_in_changes_between_members_as_percent_of_their_mean_size": 15.0}}}, {"quantity": "change in the ideal work of separation, in eV for each guest, when the interface is parted into two free faces, with the guest on the face of the wire", "methods_and_checks": ["r²SCAN relaxations, from a learned potential's search, with the other methods as single points on those structures, scaled to their own lattices. They're at 0 K, with one guest in a small periodic cell. A guest is kept to its named sort of site, in the bulk too, though it may prefer another. In our tests on 6 cases at interfaces, twice the area moved the lowest segregation energy by 0.04 eV on average (8% of the mean size, and at most 0.11 eV), and the change in the work of separation by 0.07 eV on average (8% of the mean size, and at most 0.18 eV). Harder searches on other potentials found a form over 0.05 eV lower, in the bulk or at the interface, in none of 20 random cases, and on the faces in 4 of 20. None of those tests had a compound wire or SiO2. This sort missed its lab check, of the sign of a guest's effect on adhesion. With the guest in the lowest form that counted on either face, r²SCAN (in some cases r²SCAN+rVV10) had the right sign in 12 of 13 cases where it lowers a measured adhesion, and in 6 of 11 where it raises one (3 of 11 before we found values on oxides' faces unsound, and stopped counting them). With the guest kept on the wire's face those were 9 of 13 and 9 of 11. Most of the measurements are loose, and a bare face can be far more reactive than a real one."], "members": [{"member": "coincidence interface of RuAl(110) with N-terminated TiN(111)", "note": "In r²SCAN, on the faces, the cell without the guest is magnetic, which may be an artefact.", "r²SCAN": -0.12, "PBEsol": -0.06, "RPBE": -0.12}, {"member": "coincidence interface of RuAl(110) with Si-terminated 3C-SiC(111)", "note": "In r²SCAN, at the interface, the cell without the guest is magnetic, which may be an artefact. In r²SCAN, PBEsol and RPBE, on the faces, the cell without the guest is magnetic, and the guest can change its moments. ", "r²SCAN": 0.08, "PBEsol": 0.13, "RPBE": 0.06}, {"member": "coincidence interface of RuAl(110) with Ti-terminated TiN(111)", "note": "In r²SCAN, PBEsol and RPBE, on the faces, the cell without the guest is magnetic, and the guest can change its moments. The clean RuAl parts more easily within itself, so this isn't where the joint would break, and its own atoms may also gain by staying on the other face.", "r²SCAN": 0.16, "PBEsol": 0.2, "RPBE": 0.16}, {"member": "coincidence interface of RuAl(110) with Ti(0001)", "note": "Some forms at the interface were set aside, since their host stayed below the clean cell's energy without the guest. So that cell isn't its own lowest form. A form at the interface that relaxed about 0.1 eV lower isn't counted, since in it the host took a lower form of its own, whose gain isn't in that figure. In r²SCAN, PBEsol and RPBE, on the faces, the cell without the guest is magnetic, and the guest can change its moments. The clean RuAl parts more easily within itself, so this isn't where the joint would break, and its own atoms may also gain by staying on the other face.", "r²SCAN": -0.08, "PBEsol": -0.04, "RPBE": -0.09}, {"member": "coincidence interface of RuAl(110) with Ta-terminated WC-type TaN(0001)", "note": "In r²SCAN, on the faces, the cell without the guest is magnetic, which may be an artefact. In r²SCAN, on the faces, the final single point has forces of up to 0.26 eV/Å, so the form may lie somewhat lower. The clean RuAl parts more easily within itself, so this isn't where the joint would break, and its own atoms may also gain by staying on the other face.", "r²SCAN": 0.1, "PBEsol": 0.14, "RPBE": 0.1}, {"member": "metastable form of the coincidence interface of RuAl(110) with O-terminated α-quartz SiO2(0001)", "note": "The clean interface is only metastable. In r²SCAN, at the interface, the final single point has forces of up to 0.33 eV/Å, so the form may lie somewhat lower. In r²SCAN and RPBE, at the interface, the cell without the guest is magnetic, which may be an artefact. In r²SCAN, PBEsol and RPBE, on the faces, the cell without the guest is magnetic, and the guest can change its moments. The clean RuAl parts more easily within itself, so this isn't where the joint would break, and its own atoms may also gain by staying on the other face. So its faces are metastable, and the value of a guest that disturbs them is unsure by up to about 2.1 eV. The bare oxygen-rich face is far more reactive than a real one, and the lowest way of pairing its oxygens wasn't searched for. The clean interface already has Ru on sites of the crystal's Al (0.5 to 2.6 Å from the plane). Sites here are named by their atoms in the clean cell. So a guest or vacancy in such an atom's place is really on the other sublattice, and its binding includes that antisite's removal, while the other element in its place restores the crystal's order.", "r²SCAN": 0.18, "PBEsol": 0.11, "RPBE": 0.15}, {"member": "coincidence interface of RuAl(110) with O-terminated α-quartz SiO2(0001)", "note": "In r²SCAN, at the interface, the final single point has forces of up to 0.26 eV/Å, so the form may lie somewhat lower. In r²SCAN and RPBE, at the interface, the cell without the guest is magnetic, which may be an artefact. In r²SCAN and RPBE, on the faces, the cell without the guest is magnetic, which may be an artefact. The clean RuAl parts more easily within itself, so this isn't where the joint would break, and its own atoms may also gain by staying on the other face. So its faces are metastable, and the value of a guest that disturbs them is unsure by up to about 1.3 eV. The bare oxygen-rich face is far more reactive than a real one, and the lowest way of pairing its oxygens wasn't searched for. The clean interface already has Ru on sites of the crystal's Al (2.4 to 2.6 Å from the plane). Sites here are named by their atoms in the clean cell. So a guest or vacancy in such an atom's place is really on the other sublattice, and its binding includes that antisite's removal, while the other element in its place restores the crystal's order.", "r²SCAN": 0.03, "PBEsol": 0.06, "RPBE": 0.07}], "agreement": {"margin": 0.05, "all methods": {"on_each_member's_sign": {"agree": 5, "disagree": 0, "too_close_to_tell": 2}, "on_each_pair's_order": {"agree": 13, "disagree": 0, "too_close_to_tell": 8}}, "PBEsol against r²SCAN": {"on_each_member's_sign": {"agree": 5, "disagree": 0, "too_close_to_tell": 2}, "on_each_pair's_order": {"agree": 14, "disagree": 0, "too_close_to_tell": 7}, "mean_difference": 0.0271, "mean_absolute_difference_as_percent_of_the_mean_size": 44.0, "mean_absolute_difference_in_changes_between_members_as_percent_of_their_mean_size": 29.7}, "RPBE against r²SCAN": {"on_each_member's_sign": {"agree": 6, "disagree": 0, "too_close_to_tell": 1}, "on_each_pair's_order": {"agree": 15, "disagree": 0, "too_close_to_tell": 6}, "mean_difference": -0.00286, "mean_absolute_difference_as_percent_of_the_mean_size": 13.3, "mean_absolute_difference_in_changes_between_members_as_percent_of_their_mean_size": 17.9}}}, {"quantity": "change in the ideal work of separation, in eV for each guest, when the interface is parted into two free faces, with the guest on the face of the other material", "methods_and_checks": ["r²SCAN relaxations, from a learned potential's search, with the other methods as single points on those structures, scaled to their own lattices. They're at 0 K, with one guest in a small periodic cell. A guest is kept to its named sort of site, in the bulk too, though it may prefer another. In our tests on 6 cases at interfaces, twice the area moved the lowest segregation energy by 0.04 eV on average (8% of the mean size, and at most 0.11 eV), and the change in the work of separation by 0.07 eV on average (8% of the mean size, and at most 0.18 eV). Harder searches on other potentials found a form over 0.05 eV lower, in the bulk or at the interface, in none of 20 random cases, and on the faces in 4 of 20. None of those tests had a compound wire or SiO2. This sort missed its lab check, of the sign of a guest's effect on adhesion. With the guest in the lowest form that counted on either face, r²SCAN (in some cases r²SCAN+rVV10) had the right sign in 12 of 13 cases where it lowers a measured adhesion, and in 6 of 11 where it raises one (3 of 11 before we found values on oxides' faces unsound, and stopped counting them). With the guest kept on the wire's face those were 9 of 13 and 9 of 11. Most of the measurements are loose, and a bare face can be far more reactive than a real one."], "members": [{"member": "coincidence interface of RuAl(110) with Si-terminated 3C-SiC(111)", "note": "In r²SCAN, at the interface, the cell without the guest is magnetic, which may be an artefact. In r²SCAN, PBEsol and RPBE, on the faces, the cell without the guest is magnetic, and the guest can change its moments. ", "r²SCAN": 2.52, "PBEsol": 2.76, "RPBE": 2.38}, {"member": "coincidence interface of RuAl(110) with Ti-terminated TiN(111)", "note": "In r²SCAN, PBEsol and RPBE, on the faces, the cell without the guest is magnetic, and the guest can change its moments. The clean RuAl parts more easily within itself, so this isn't where the joint would break, and its own atoms may also gain by staying on the other face.", "r²SCAN": 3.36, "PBEsol": 3.72, "RPBE": 3.23}, {"member": "coincidence interface of RuAl(110) with Ti(0001)", "note": "Some forms at the interface were set aside, since their host stayed below the clean cell's energy without the guest. So that cell isn't its own lowest form. A form at the interface that relaxed about 0.1 eV lower isn't counted, since in it the host took a lower form of its own, whose gain isn't in that figure. In r²SCAN, PBEsol and RPBE, on the faces, the cell without the guest is magnetic, and the guest can change its moments. The clean RuAl parts more easily within itself, so this isn't where the joint would break, and its own atoms may also gain by staying on the other face.", "r²SCAN": 3.09, "PBEsol": 3.45, "RPBE": 3.03}, {"member": "coincidence interface of RuAl(110) with Ta-terminated WC-type TaN(0001)", "note": "In r²SCAN, on the faces, the cell without the guest is magnetic, which may be an artefact. In r²SCAN, on the faces, the final single point has forces of up to 0.26 eV/Å, so the form may lie somewhat lower. The clean RuAl parts more easily within itself, so this isn't where the joint would break, and its own atoms may also gain by staying on the other face.", "r²SCAN": 2.96, "PBEsol": 3.35, "RPBE": 2.8}], "agreement": {"margin": 0.05, "all methods": {"on_each_member's_sign": {"agree": 4, "disagree": 0}, "on_each_pair's_order": {"agree": 6, "disagree": 0}}, "PBEsol against r²SCAN": {"on_each_member's_sign": {"agree": 4, "disagree": 0}, "on_each_pair's_order": {"agree": 6, "disagree": 0}, "mean_difference": 0.338, "mean_absolute_difference_as_percent_of_the_mean_size": 11.3, "mean_absolute_difference_in_changes_between_members_as_percent_of_their_mean_size": 17.0}, "RPBE against r²SCAN": {"on_each_member's_sign": {"agree": 4, "disagree": 0}, "on_each_pair's_order": {"agree": 6, "disagree": 0}, "mean_difference": -0.123, "mean_absolute_difference_as_percent_of_the_mean_size": 4.1, "mean_absolute_difference_in_changes_between_members_as_percent_of_their_mean_size": 11.7}}}]}